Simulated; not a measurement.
{"material": "amorphous Si₁O₁.₂₂N₀.₅₂ on Ga₂AsSb", "family": "amorphous insulators on silicon, germanium and other cubic channels", "design": {"channel": "Ga2AsSb", "host": "Si", "guest": null, "share": 0.3, "nitrogen": 0.3}, "what": "one periodic stack of amorphous Si₁O₁.₂₂N₀.₅₂ and Ga₂AsSb(001), with two interfaces", "formula": "Ga48As20N36O82Sb20Si62", "method": "A stack is periodic, with two abrupt interfaces on Ga₂AsSb(001), and has no native oxide, interlayer, hydrogen or fixed charge. Both of the channel's faces end in Ga. The insulator has just enough extra anions to take the electrons of the faces' cut bonds. The channel is an unstrained, ordered cell of eight atoms, and not a random alloy. The insulator was melted and quenched between the faces by the learned potential PET-MAD, with every mass set to 25 u, under restraints that keep the channel whole, its back bonds free of anions, the anions apart and the film unpolarised. Then r²SCAN relaxed it for up to about eight steps at one k-point, with the channel's inner planes held, and lined up the two sides by the potentials at their atoms. The insulator's edges are medians over 6 cells of the glass alone, which PET-MAD quenched and r²SCAN relaxed. They are from PBE0 with 1/ε∞ of exact exchange, in one snapshot of PET-MAD's zero-point and 300 K vibrations. The channel's edges are HSE06's at r²SCAN's lattice, with the valence edge raised as spin–orbit coupling raises r²SCAN's. The code is our DFT code, but for the channel's lattice and spin–orbit shift and the glass's ε∞, which are VASP's.", "check_against_measurements": {"summary": "This method failed its check, against internal photoemission from one group on 12 channels and photoemission from seven groups on silicon. Between channels, a change in the insulator's conduction edge over the channel's valence edge was 0.68 eV off (root mean square), where 0.5 was allowed and predicting no change gives 0.70. A change of insulator was 0.69 eV off for electrons, against 0.64, and 0.87 for holes, against 0.92. Without silica, both were about twice as far off as predicting no change. Against internal photoemission, the conduction edges of insulators other than silica lay 0.5 eV too low on silicon, on average, and 0.5 eV too high on germanium. Barriers for holes were 0.7 eV too high on average, and Al₂O₃'s and HfO₂'s on silicon 0.9 to 2.3 eV too high. Nine of the alloy channels weren't compared, SiGe among them. The channel's gap, which the barrier for electrons subtracts, is unchecked, as are the density, the permittivity and the bonds.", "properties": {}}, "caveats": ["The potential feels no long-range field, and it sets where the ions near the interface end up, and so the interface's dipole. Melting eight pairs again in r²SCAN moved their mean barriers by up to 0.7 eV, and the standard errors leave that out.", "A stack has a gap if r²SCAN gives it over 0.3 eV at its one k-point. The others are averaged in, and the mean is unsound if they are the majority.", "By our own rule, a cell is partly crystallised if its cations' strongest Bragg peak is over half a perfect crystal's. Glassy ones have 0.15 to 0.4 of it, and some lie between.", "The hybrid's gaps of these glasses can miss those of real films by about 2 eV either way. Silica's is 9.9 eV against a measured 8.9 (Afanas'ev and Stesmans, 2000)."], "this_stack": {"electron_barrier_ev": 3.486, "hole_barrier_ev": 2.687, "r2scan_gap_at_one_k_point_ev": 0.044}, "mean_of_all_stacks": {"electron_barrier_ev": 3.509, "hole_barrier_ev": 2.662, "percent_with_a_gap": 60.0}, "partly_crystallised": false, "strongest_bragg_peak_of_the_cations": 0.223, "mean_atom_of_the_channel_faces": {"bonds_to_insulator_anions": 1.812, "bonds_to_insulator_cations": 0.188, "bonds_along_the_face": 0.125, "share_with_under_four_bonds": 0.25}, "largest_force_left_ev_angstrom": 0.076, "quench_ps": 13.8, "structure_from_learned_potential": {"lattice_angstrom": [[11.814, 0.0, 0.0], [0.0, 11.814, 0.0], [0.0, 0.0, 33.404]], "sites_fractional": [["Ga", 0.0157, 0.982, 0.4468], ["Ga", 0.3322, 0.2773, 0.457], ["Ga", 0.0615, 0.5427, 0.4322], ["Ga", 0.2001, 0.7154, 0.4367], ["Ga", 0.5494, 0.0597, 0.4482], ["Ga", 0.7471, 0.255, 0.4386], ["Ga", 0.5185, 0.5021, 0.4488], ["Ga", 0.7038, 0.7339, 0.4398], ["As", 0.1465, 0.3727, 0.4019], ["Sb", 0.3876, 0.1351, 0.3985], ["As", 0.1293, 0.8762, 0.3959], ["Sb", 0.3779, 0.621, 0.4012], ["As", 0.6361, 0.3895, 0.3955], ["Sb", 0.8848, 0.1178, 0.4004], ["As", 0.6224, 0.8905, 0.3994], ["Sb", 0.8729, 0.6281, 0.4001], ["Ga", 0.0159, 0.2532, 0.3578], ["Ga", 0.2472, 0.0064, 0.3551], ["Ga", 0.0067, 0.7524, 0.3545], ["Ga", 0.2455, 0.5013, 0.3548], ["Ga", 0.5184, 0.2592, 0.3544], ["Ga", 0.7455, 0.0011, 0.3549], ["Ga", 0.5071, 0.7549, 0.357], ["Ga", 0.7475, 0.5072, 0.3524], ["As", 0.125, 0.125, 0.3094], ["Sb", 0.375, 0.375, 0.3094], ["As", 0.125, 0.625, 0.3094], ["Sb", 0.375, 0.875, 0.3094], ["As", 0.625, 0.125, 0.3094], ["Sb", 0.875, 0.375, 0.3094], ["As", 0.625, 0.625, 0.3094], ["Sb", 0.875, 0.875, 0.3094], ["Ga", 0.0087, 0.0, 0.2652], ["Ga", 0.2413, 0.25, 0.2652], ["Ga", 0.0087, 0.5, 0.2652], ["Ga", 0.2413, 0.75, 0.2652], ["Ga", 0.5087, 0.0, 0.2652], ["Ga", 0.7413, 0.25, 0.2652], ["Ga", 0.5087, 0.5, 0.2652], ["Ga", 0.7413, 0.75, 0.2652], ["As", 0.125, 0.375, 0.221], ["Sb", 0.375, 0.125, 0.221], ["As", 0.125, 0.875, 0.221], ["Sb", 0.375, 0.625, 0.221], ["As", 0.625, 0.375, 0.221], ["Sb", 0.875, 0.125, 0.221], ["As", 0.625, 0.875, 0.221], ["Sb", 0.875, 0.625, 0.221], ["Ga", 0.0087, 0.25, 0.1768], ["Ga", 0.2413, 0.0, 0.1768], ["Ga", 0.0087, 0.75, 0.1768], ["Ga", 0.2413, 0.5, 0.1768], ["Ga", 0.5087, 0.25, 0.1768], ["Ga", 0.7413, 0.0, 0.1768], ["Ga", 0.5087, 0.75, 0.1768], ["Ga", 0.7413, 0.5, 0.1768], ["As", 0.125, 0.125, 0.1326], ["Sb", 0.375, 0.375, 0.1326], ["As", 0.125, 0.625, 0.1326], ["Sb", 0.375, 0.875, 0.1326], ["As", 0.625, 0.125, 0.1326], ["Sb", 0.875, 0.375, 0.1326], ["As", 0.625, 0.625, 0.1326], ["Sb", 0.875, 0.875, 0.1326], ["Ga", 0.0057, 0.0028, 0.0873], ["Ga", 0.2368, 0.2518, 0.0927], ["Ga", 0.0001, 0.5105, 0.0856], ["Ga", 0.2335, 0.7564, 0.088], ["Ga", 0.5202, 0.994, 0.0873], ["Ga", 0.7368, 0.2534, 0.0899], ["Ga", 0.4966, 0.5165, 0.0887], ["Ga", 0.7345, 0.7554, 0.0878], ["As", 0.1246, 0.3731, 0.0483], ["Sb", 0.3721, 0.1257, 0.0525], ["As", 0.1069, 0.8672, 0.0437], ["Sb", 0.353, 0.6266, 0.0419], ["As", 0.6164, 0.3821, 0.0524], ["Sb", 0.8659, 0.1305, 0.0427], ["As", 0.6304, 0.8736, 0.0398], ["Sb", 0.8592, 0.6382, 0.0392], ["Ga", 0.0425, 0.2204, 0.0091], ["Ga", 0.2114, 0.0227, 0.0164], ["Ga", 0.9126, 0.7835, 0.9812], ["Ga", 0.227, 0.4635, 0.9939], ["Ga", 0.4722, 0.2845, 0.0136], ["Ga", 0.7731, 0.9889, 0.9919], ["Ga", 0.4409, 0.7982, 0.0015], ["Ga", 0.6991, 0.5106, 0.0025], ["O", 0.7729, 0.3124, 0.8066], ["O", 0.8594, 0.3562, 0.5465], ["Si", 0.1385, 0.0727, 0.6043], ["O", 0.0577, 0.562, 0.6413], ["Si", 0.3973, 0.8445, 0.8564], ["N", 0.8948, 0.1386, 0.7893], ["Si", 0.5346, 0.8333, 0.6999], ["N", 0.2343, 0.3882, 0.6497], ["Si", 0.7724, 0.2072, 0.6285], ["N", 0.3335, 0.7292, 0.8716], ["O", 0.9067, 0.3557, 0.7471], ["N", 0.6261, 0.1924, 0.467], ["O", 0.6053, 0.1793, 0.7971], ["Si", 0.6175, 0.5626, 0.587], ["O", 0.2387, 0.9884, 0.6214], ["O", 0.0804, 0.2511, 0.7635], ["O", 0.9583, 0.5579, 0.5702], ["N", 0.6214, 0.1959, 0.8998], ["Si", 0.283, 0.4736, 0.8163], ["N", 0.7872, 0.9569, 0.707], ["O", 0.4793, 0.7209, 0.6803], ["O", 0.5991, 0.9024, 0.6642], ["Si", 0.9563, 0.4684, 0.7246], ["O", 0.1325, 0.6149, 0.5286], ["Si", 0.2857, 0.343, 0.9016], ["N", 0.2795, 0.1745, 0.4984], ["O", 0.1353, 0.1711, 0.6392], ["Si", 0.7274, 0.1217, 0.8747], ["O", 0.1951, 0.582, 0.8255], ["O", 0.9301, 0.8464, 0.5422], ["N", 0.4992, 0.6283, 0.6028], ["Si", 0.1409, 0.1509, 0.5135], ["O", 0.5731, 0.508, 0.9699], ["Si", 0.5953, 0.8997, 0.8758], ["N", 0.203, 0.2151, 0.9002], ["Si", 0.5451, 0.077, 0.8192], ["Si", 0.4661, 0.2553, 0.6401], ["O", 0.1585, 0.8179, 0.5613], ["Si", 0.3029, 0.0599, 0.8163], ["O", 0.528, 0.8238, 0.8425], ["Si", 0.628, 0.7075, 0.5106], ["O", 0.419, 0.1159, 0.8355], ["Si", 0.8781, 0.7967, 0.5005], ["O", 0.1207, 0.7868, 0.85], ["N", 0.6375, 0.0195, 0.8534], ["N", 0.528, 0.7914, 0.5359], ["Si", 0.9209, 0.0091, 0.626], ["Si", 0.7733, 0.4667, 0.6535], ["N", 0.4687, 0.9999, 0.4908], ["N", 0.4364, 0.3632, 0.9128], ["O", 0.7153, 0.2631, 0.9677], ["O", 0.6851, 0.8365, 0.9033], ["N", 0.3466, 0.7888, 0.9525], ["Si", 0.1231, 0.519, 0.9301], ["O", 0.9301, 0.1545, 0.7115], ["O", 0.2645, 0.3903, 0.8562], ["Si", 0.3917, 0.0989, 0.5192], ["Si", 0.6241, 0.1706, 0.7008], ["O", 0.5527, 0.2831, 0.6821], ["N", 0.9158, 0.8486, 0.8864], ["Si", 0.3253, 0.923, 0.594], ["O", 0.3909, 0.4074, 0.9919], ["O", 0.9876, 0.7499, 0.609], ["Si", 0.5319, 0.4568, 0.8106], ["N", 0.3807, 0.8008, 0.6092], ["O", 0.643, 0.3676, 0.5238], ["N", 0.5949, 0.6347, 0.4676], ["O", 0.5148, 0.1587, 0.6132], ["O", 0.0282, 0.4712, 0.8989], ["O", 0.5224, 0.9832, 0.7845], ["O", 0.9814, 0.9649, 0.7479], ["N", 0.586, 0.3974, 0.7618], ["O", 0.8307, 0.7068, 0.9437], ["Si", 0.4049, 0.6843, 0.6414], ["Si", 0.9218, 0.0172, 0.7086], ["N", 0.4107, 0.5174, 0.8068], ["N", 0.7037, 0.2252, 0.5839], ["O", 0.7934, 0.5911, 0.7941], ["Si", 0.5619, 0.4177, 0.7106], ["N", 0.4553, 0.3706, 0.4754], ["O", 0.2233, 0.7814, 0.4857], ["O", 0.4471, 0.3852, 0.6255], ["O", 0.946, 0.7403, 0.8102], ["N", 0.6906, 0.4516, 0.6009], ["O", 0.7063, 0.2274, 0.7332], ["N", 0.0965, 0.4433, 0.7099], ["Si", 0.7627, 0.5556, 0.8395], ["O", 0.6625, 0.0431, 0.9599], ["O", 0.2303, 0.4046, 0.777], ["O", 0.1815, 0.1143, 0.8291], ["O", 0.3152, 0.9275, 0.8316], ["Si", 0.911, 0.9958, 0.7884], ["O", 0.7792, 0.664, 0.8685], ["Si", 0.9304, 0.9779, 0.9138], ["O", 0.83, 0.5874, 0.6312], ["O", 0.3255, 0.0597, 0.7671], ["Si", 0.9406, 0.3828, 0.8801], ["Si", 0.5531, 0.2826, 0.4995], ["O", 0.3515, 0.1982, 0.6555], ["O", 0.0011, 0.4632, 0.4982], ["N", 0.6184, 0.0051, 0.5616], ["N", 0.1829, 0.6353, 0.9083], ["O", 0.6309, 0.5293, 0.8334], ["N", 0.9844, 0.2629, 0.8522], ["Si", 0.7571, 0.8592, 0.7432], ["O", 0.2261, 0.2536, 0.712], ["Si", 0.1994, 0.6782, 0.8596], ["O", 0.8067, 0.463, 0.9678], ["O", 0.9289, 0.6663, 0.5003], ["N", 0.0527, 0.061, 0.9021], ["O", 0.8664, 0.4904, 0.6906], ["Si", 0.2266, 0.2485, 0.6638], ["N", 0.6963, 0.1183, 0.6613], ["O", 0.4283, 0.9034, 0.7187], ["O", 0.0493, 0.2562, 0.5129], ["Si", 0.3748, 0.9255, 0.9424], ["Si", 0.455, 0.4637, 0.9515], ["Si", 0.7275, 0.3541, 0.5624], ["Si", 0.2126, 0.725, 0.5285], ["Si", 0.5611, 0.3277, 0.8881], ["O", 0.3315, 0.6762, 0.5454], ["O", 0.9895, 0.9551, 0.8247], ["N", 0.7369, 0.7881, 0.4941], ["Si", 0.6695, 0.2845, 0.7763], ["N", 0.4919, 0.199, 0.5362], ["Si", 0.8047, 0.7608, 0.9008], ["Si", 0.3622, 0.4567, 0.6556], ["Si", 0.8525, 0.216, 0.8299], ["O", 0.8634, 0.3125, 0.4688], ["O", 0.6545, 0.4802, 0.6824], ["N", 0.9052, 0.9354, 0.9635], ["N", 0.2202, 0.4158, 0.9389], ["Si", 0.9505, 0.2263, 0.7524], ["N", 0.1408, 0.1267, 0.9814], ["O", 0.6636, 0.4078, 0.9067], ["Si", 0.7605, 0.3665, 0.939], ["Si", 0.0267, 0.8455, 0.576], ["O", 0.822, 0.0579, 0.9018], ["Si", 0.9927, 0.8275, 0.8435], ["O", 0.5421, 0.3427, 0.8404], ["O", 0.4333, 0.4549, 0.6988], ["O", 0.2708, 0.008, 0.9314], ["O", 0.6611, 0.6156, 0.5463], ["O", 0.0954, 0.5523, 0.9765], ["N", 0.3011, 0.5878, 0.6529], ["Si", 0.155, 0.4996, 0.6661], ["Si", 0.4432, 0.0142, 0.7467], ["O", 0.1639, 0.1287, 0.5618], ["Si", 0.0021, 0.5772, 0.5252], ["O", 0.628, 0.8145, 0.7351], ["Si", 0.8907, 0.6662, 0.7747], ["Si", 0.5886, 0.1389, 0.5709], ["O", 0.5032, 0.1988, 0.9702], ["O", 0.8377, 0.7491, 0.741], ["Si", 0.6228, 0.1699, 0.9508], ["Si", 0.9395, 0.3383, 0.5066], ["O", 0.7902, 0.9251, 0.7853], ["Si", 0.5212, 0.9396, 0.5347], ["O", 0.0849, 0.0466, 0.4898], ["O", 0.5193, 0.0991, 0.7187], ["O", 0.9746, 0.5782, 0.7533], ["O", 0.4575, 0.9205, 0.8988], ["Si", 0.3179, 0.6816, 0.9208], ["Si", 0.7158, 0.9739, 0.6624], ["Si", 0.0992, 0.1685, 0.866], ["O", 0.8523, 0.4602, 0.8549], ["O", 0.4334, 0.9563, 0.9847], ["O", 0.9843, 0.9825, 0.6684], ["O", 0.3952, 0.5792, 0.9367], ["N", 0.028, 0.9793, 0.5951], ["Si", 0.1634, 0.3424, 0.7421], ["O", 0.8016, 0.9399, 0.6262], ["O", 0.9295, 0.8637, 0.4631], ["Si", 0.955, 0.6163, 0.6141], ["N", 0.3811, 0.9871, 0.5557], ["Si", 0.4407, 0.7264, 0.5685], ["Si", 0.1681, 0.1039, 0.9319], ["O", 0.8008, 0.3278, 0.6494], ["O", 0.8695, 0.318, 0.915], ["O", 0.8918, 0.1419, 0.6216]]}, "structure_after_r2scan": {"lattice_angstrom": [[11.814, 0.0, 0.0], [0.0, 11.814, 0.0], [0.0, 0.0, 33.404]], "sites_fractional": [["Ga", 0.0143, 0.9765, 0.4468], ["Ga", 0.33, 0.2702, 0.4571], ["Ga", 0.0596, 0.5343, 0.4334], ["Ga", 0.1934, 0.7065, 0.4365], ["Ga", 0.5544, 0.0476, 0.4475], ["Ga", 0.7474, 0.2479, 0.4375], ["Ga", 0.5174, 0.4934, 0.4477], ["Ga", 0.7038, 0.7255, 0.4388], ["As", 0.1471, 0.3665, 0.4013], ["Sb", 0.3851, 0.1309, 0.3972], ["As", 0.1293, 0.8727, 0.3957], ["Sb", 0.3768, 0.6186, 0.4014], ["As", 0.6356, 0.3837, 0.3944], ["Sb", 0.8869, 0.1128, 0.3993], ["As", 0.6235, 0.8888, 0.3986], ["Sb", 0.8723, 0.6232, 0.3993], ["Ga", 0.0147, 0.2506, 0.3571], ["Ga", 0.2441, 0.0031, 0.3546], ["Ga", 0.0059, 0.7507, 0.3545], ["Ga", 0.2451, 0.5001, 0.3547], ["Ga", 0.5166, 0.256, 0.3538], ["Ga", 0.7449, 0.0017, 0.354], ["Ga", 0.5047, 0.7525, 0.357], ["Ga", 0.7451, 0.5064, 0.352], ["As", 0.125, 0.125, 0.3094], ["Sb", 0.375, 0.375, 0.3094], ["As", 0.125, 0.625, 0.3094], ["Sb", 0.375, 0.875, 0.3094], ["As", 0.625, 0.125, 0.3094], ["Sb", 0.875, 0.375, 0.3094], ["As", 0.625, 0.625, 0.3094], ["Sb", 0.875, 0.875, 0.3094], ["Ga", 0.0087, 0.0, 0.2652], ["Ga", 0.2413, 0.25, 0.2652], ["Ga", 0.0087, 0.5, 0.2652], ["Ga", 0.2413, 0.75, 0.2652], ["Ga", 0.5087, 0.0, 0.2652], ["Ga", 0.7413, 0.25, 0.2652], ["Ga", 0.5087, 0.5, 0.2652], ["Ga", 0.7413, 0.75, 0.2652], ["As", 0.125, 0.375, 0.221], ["Sb", 0.375, 0.125, 0.221], ["As", 0.125, 0.875, 0.221], ["Sb", 0.375, 0.625, 0.221], ["As", 0.625, 0.375, 0.221], ["Sb", 0.875, 0.125, 0.221], ["As", 0.625, 0.875, 0.221], ["Sb", 0.875, 0.625, 0.221], ["Ga", 0.0087, 0.25, 0.1768], ["Ga", 0.2413, 0.0, 0.1768], ["Ga", 0.0087, 0.75, 0.1768], ["Ga", 0.2413, 0.5, 0.1768], ["Ga", 0.5087, 0.25, 0.1768], ["Ga", 0.7413, 0.0, 0.1768], ["Ga", 0.5087, 0.75, 0.1768], ["Ga", 0.7413, 0.5, 0.1768], ["As", 0.125, 0.125, 0.1326], ["Sb", 0.375, 0.375, 0.1326], ["As", 0.125, 0.625, 0.1326], ["Sb", 0.375, 0.875, 0.1326], ["As", 0.625, 0.125, 0.1326], ["Sb", 0.875, 0.375, 0.1326], ["As", 0.625, 0.625, 0.1326], ["Sb", 0.875, 0.875, 0.1326], ["Ga", 0.01, 0.9985, 0.0864], ["Ga", 0.2337, 0.2532, 0.0936], ["Ga", 0.0004, 0.5072, 0.0847], ["Ga", 0.235, 0.7531, 0.0877], ["Ga", 0.5195, 0.9934, 0.0876], ["Ga", 0.7419, 0.2488, 0.0889], ["Ga", 0.4985, 0.5141, 0.0887], ["Ga", 0.7346, 0.752, 0.0859], ["As", 0.1176, 0.3589, 0.047], ["Sb", 0.3715, 0.1283, 0.0555], ["As", 0.1165, 0.8678, 0.0431], ["Sb", 0.3466, 0.6127, 0.0417], ["As", 0.6161, 0.3767, 0.0523], ["Sb", 0.8658, 0.1189, 0.0405], ["As", 0.6201, 0.8696, 0.0377], ["Sb", 0.8568, 0.6286, 0.0367], ["Ga", 0.0487, 0.1959, 0.0066], ["Ga", 0.241, 0.0087, 0.0109], ["Ga", 0.9, 0.7699, 0.9772], ["Ga", 0.2195, 0.4362, 0.9911], ["Ga", 0.4722, 0.2777, 0.0136], ["Ga", 0.7669, 0.9786, 0.9898], ["Ga", 0.4297, 0.7842, 0.0012], ["Ga", 0.6953, 0.4954, 0.9996], ["O", 0.7644, 0.2962, 0.8036], ["O", 0.8603, 0.3461, 0.5453], ["Si", 0.1362, 0.0605, 0.603], ["O", 0.0543, 0.5452, 0.637], ["Si", 0.3848, 0.8304, 0.8534], ["N", 0.8904, 0.1241, 0.7865], ["Si", 0.5305, 0.8198, 0.696], ["N", 0.2306, 0.3737, 0.6459], ["Si", 0.7707, 0.1941, 0.626], ["N", 0.3231, 0.7155, 0.87], ["O", 0.9061, 0.3425, 0.7456], ["N", 0.6245, 0.1844, 0.4644], ["O", 0.5966, 0.163, 0.7934], ["Si", 0.6113, 0.5468, 0.5843], ["O", 0.2371, 0.9761, 0.6195], ["O", 0.079, 0.2329, 0.7585], ["O", 0.9492, 0.5553, 0.5667], ["N", 0.6115, 0.1789, 0.8977], ["Si", 0.2748, 0.4575, 0.8145], ["N", 0.7833, 0.9422, 0.7035], ["O", 0.4766, 0.7058, 0.677], ["O", 0.5962, 0.8878, 0.6601], ["Si", 0.9544, 0.4545, 0.7221], ["O", 0.1314, 0.5999, 0.5267], ["Si", 0.2787, 0.322, 0.8986], ["N", 0.2783, 0.1651, 0.4974], ["O", 0.1321, 0.1568, 0.6385], ["Si", 0.7162, 0.1055, 0.8716], ["O", 0.1881, 0.5655, 0.8245], ["O", 0.9278, 0.8312, 0.5415], ["N", 0.4938, 0.6139, 0.6], ["Si", 0.1401, 0.1433, 0.5132], ["O", 0.5673, 0.481, 0.9676], ["Si", 0.5825, 0.8857, 0.8725], ["N", 0.1958, 0.1948, 0.8964], ["Si", 0.5349, 0.0607, 0.8149], ["Si", 0.4636, 0.2422, 0.6368], ["O", 0.1547, 0.8018, 0.5604], ["Si", 0.292, 0.0432, 0.8118], ["O", 0.5147, 0.8112, 0.8391], ["Si", 0.6258, 0.6957, 0.509], ["O", 0.4082, 0.0994, 0.8307], ["Si", 0.8769, 0.7888, 0.4989], ["O", 0.1083, 0.7678, 0.8495], ["N", 0.6259, 0.0046, 0.8498], ["N", 0.5258, 0.7793, 0.534], ["Si", 0.9185, 0.997, 0.6234], ["Si", 0.7704, 0.4531, 0.6514], ["N", 0.4675, 0.9902, 0.4886], ["N", 0.4283, 0.3431, 0.9105], ["O", 0.7125, 0.2467, 0.9645], ["O", 0.6711, 0.8206, 0.8996], ["N", 0.3493, 0.7694, 0.9504], ["Si", 0.1171, 0.4994, 0.9282], ["O", 0.9237, 0.1407, 0.7087], ["O", 0.2587, 0.372, 0.8535], ["Si", 0.3906, 0.0885, 0.5175], ["Si", 0.6196, 0.1556, 0.6974], ["O", 0.5492, 0.2693, 0.6788], ["N", 0.9024, 0.8331, 0.8833], ["Si", 0.327, 0.913, 0.5929], ["O", 0.3817, 0.3928, 0.9901], ["O", 0.9845, 0.739, 0.6089], ["Si", 0.525, 0.4388, 0.8076], ["N", 0.3776, 0.7877, 0.6067], ["O", 0.6451, 0.3562, 0.5211], ["N", 0.594, 0.6258, 0.4651], ["O", 0.5137, 0.146, 0.61], ["O", 0.0228, 0.4556, 0.896], ["O", 0.5137, 0.9671, 0.7801], ["O", 0.9768, 0.951, 0.745], ["N", 0.5783, 0.3804, 0.7587], ["O", 0.8139, 0.6935, 0.9409], ["Si", 0.4, 0.6703, 0.6388], ["Si", 0.917, 0.0034, 0.7059], ["N", 0.4033, 0.5008, 0.8043], ["N", 0.7039, 0.2124, 0.5808], ["O", 0.7881, 0.5735, 0.7902], ["Si", 0.5572, 0.4031, 0.7075], ["N", 0.4556, 0.3609, 0.4735], ["O", 0.215, 0.7732, 0.485], ["O", 0.4438, 0.3716, 0.6219], ["O", 0.9372, 0.725, 0.8071], ["N", 0.6883, 0.4392, 0.5984], ["O", 0.7013, 0.2118, 0.7302], ["N", 0.0937, 0.4288, 0.7064], ["Si", 0.756, 0.5399, 0.8356], ["O", 0.6516, 0.0277, 0.9585], ["O", 0.2218, 0.3911, 0.7752], ["O", 0.171, 0.0979, 0.825], ["O", 0.3034, 0.9109, 0.8276], ["Si", 0.9058, 0.9808, 0.7855], ["O", 0.7688, 0.6492, 0.8645], ["Si", 0.9187, 0.9628, 0.9106], ["O", 0.8265, 0.5742, 0.6294], ["O", 0.3162, 0.0421, 0.7625], ["Si", 0.9344, 0.3684, 0.8768], ["Si", 0.5527, 0.2733, 0.4979], ["O", 0.3489, 0.1843, 0.6517], ["O", 0.9957, 0.456, 0.4954], ["N", 0.6173, 0.9934, 0.558], ["N", 0.1784, 0.6165, 0.9074], ["O", 0.6247, 0.5117, 0.8296], ["N", 0.9771, 0.2489, 0.8487], ["Si", 0.7519, 0.8452, 0.7397], ["O", 0.2316, 0.2449, 0.7096], ["Si", 0.1899, 0.6614, 0.8588], ["O", 0.8002, 0.4493, 0.9641], ["O", 0.9341, 0.6609, 0.4955], ["N", 0.0393, 0.0476, 0.8989], ["O", 0.8636, 0.4752, 0.6883], ["Si", 0.2253, 0.2358, 0.6615], ["N", 0.6929, 0.1047, 0.6579], ["O", 0.4223, 0.8901, 0.7133], ["O", 0.0517, 0.2511, 0.5118], ["Si", 0.3554, 0.9068, 0.9382], ["Si", 0.4472, 0.4434, 0.9491], ["Si", 0.7275, 0.3426, 0.5605], ["Si", 0.2086, 0.7122, 0.5273], ["Si", 0.5528, 0.3104, 0.8855], ["O", 0.3297, 0.6638, 0.5422], ["O", 0.9821, 0.9382, 0.822], ["N", 0.7359, 0.7758, 0.4933], ["Si", 0.662, 0.2677, 0.7731], ["N", 0.4917, 0.1884, 0.5337], ["Si", 0.7908, 0.7457, 0.8973], ["Si", 0.3583, 0.4423, 0.6521], ["Si", 0.8448, 0.2008, 0.8271], ["O", 0.8649, 0.3004, 0.4676], ["O", 0.6511, 0.4656, 0.6799], ["N", 0.8962, 0.9219, 0.9605], ["N", 0.2127, 0.394, 0.9359], ["Si", 0.9472, 0.2116, 0.7496], ["N", 0.1488, 0.1056, 0.978], ["O", 0.6566, 0.3901, 0.9031], ["Si", 0.754, 0.3513, 0.9357], ["Si", 0.0247, 0.8323, 0.5753], ["O", 0.809, 0.0407, 0.8989], ["Si", 0.9818, 0.8109, 0.8411], ["O", 0.533, 0.3259, 0.8378], ["O", 0.4299, 0.4413, 0.695], ["O", 0.2501, 0.9774, 0.9214], ["O", 0.6536, 0.5994, 0.5433], ["O", 0.0906, 0.5298, 0.9748], ["N", 0.2962, 0.5732, 0.6494], ["Si", 0.1525, 0.4855, 0.6625], ["Si", 0.4352, 0.9992, 0.7422], ["O", 0.1637, 0.1196, 0.5611], ["Si", 0.9992, 0.5701, 0.5226], ["O", 0.6225, 0.8017, 0.7315], ["Si", 0.8845, 0.6511, 0.7712], ["Si", 0.5886, 0.1272, 0.5681], ["O", 0.5001, 0.1886, 0.9707], ["O", 0.8312, 0.734, 0.7376], ["Si", 0.6158, 0.156, 0.9491], ["Si", 0.9395, 0.3294, 0.5055], ["O", 0.7845, 0.9112, 0.7818], ["Si", 0.5181, 0.9268, 0.5324], ["O", 0.0815, 0.0396, 0.4901], ["O", 0.5135, 0.0851, 0.715], ["O", 0.9719, 0.566, 0.75], ["O", 0.4459, 0.9073, 0.8963], ["Si", 0.3142, 0.6626, 0.9188], ["Si", 0.7127, 0.9599, 0.6589], ["Si", 0.0901, 0.1522, 0.8625], ["O", 0.847, 0.4466, 0.8514], ["O", 0.3829, 0.953, 0.9836], ["O", 0.9809, 0.9696, 0.6658], ["O", 0.392, 0.5602, 0.9335], ["N", 0.0267, 0.9675, 0.5927], ["Si", 0.1604, 0.329, 0.739], ["O", 0.7993, 0.9276, 0.6225], ["O", 0.9226, 0.8623, 0.4621], ["Si", 0.9506, 0.605, 0.6121], ["N", 0.3803, 0.9747, 0.5536], ["Si", 0.4374, 0.7134, 0.5661], ["Si", 0.1585, 0.0832, 0.9277], ["O", 0.799, 0.3151, 0.6462], ["O", 0.8622, 0.3036, 0.9112], ["O", 0.8904, 0.1298, 0.6188]]}, "definitions": "The barrier for holes is the channel's valence edge less the insulator's, and that for electrons is the insulator's conduction edge less the channel's. By our own rule, the glass's valence edge passes over one filled level for every 20 anions, which in oxides usually puts it 0.2 to 0.7 eV under the highest, and with nitrogen can put it further. Its conduction edge passes over up to as many empty levels that are spread over fewer than ten atoms.", "run_times": ["r²SCAN and HSE06 on the channel's crystal in our DFT code (8 atoms): 91 s on 16 vCPUs (AMD EPYC).", "melt, quench and vibrations of the glass with PET-MAD, 6 runs (118 atoms): 2,823 to 2,901 s each on 4 vCPUs (AMD EPYC).", "r²SCAN relaxation of the glass in our DFT code, 6 runs (118 atoms): 81 to 374 s each on 16 vCPUs (AMD EPYC, Intel Xeon).", "levels of the glass in our DFT code, once with HSE06 and twice with dielectric-dependent PBE0, 6 runs (118 atoms): 159 to 203 s each on 16 vCPUs (AMD EPYC).", "melt and quench of the insulator on the channel with PET-MAD, 10 runs (268 atoms): 738 to 1,572 s each on 16 vCPUs (AMD EPYC, Intel Xeon).", "r²SCAN relaxation of the stack in our DFT code, 10 runs (268 atoms): 300 to 610 s each on 16 vCPUs (AMD EPYC, Intel Xeon)."]}